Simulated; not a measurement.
{"subject": "Segregation of Ru to the coincidence interface of Cu(111) with β-Si3N4(0001)", "series": ["Guests at the coincidence interface of Cu(111) with β-Si3N4(0001), in which the guest changes", "Ru at the interfaces of Cu (fcc), in which the other material or the faces that meet changes"], "method": "Plane-wave PAW r²SCAN, at a cutoff of 510 eV, with no spin–orbit coupling, zero-point energy or entropy. The periodic cell has 116 sites and one guest for every 0.50 nm² of the interface, 7.6 Å from its images. Its size is fixed, and its second interface, whose atoms are held, is 14.0 Å away across the Cu. The learned potential PET-MAD proposed forms at the interface from 20 starts. r²SCAN relaxed 6 of those forms, mostly the likeliest to be lowest. The perfect crystal, in a cell of 108 sites, was searched likewise. The starts had the guest both on sites and in holes, and an atom that it replaces goes to the perfect crystal. A guest beside a vacancy wasn't tried, and a large one may lie lower there. Nor was it tried on the sites of the Si3N4 or inside that, where it may lie lower. Relaxations ran to 0.015 eV/Å, looser than the program's default, on 6 k-points with a Gaussian smearing of 0.25 eV. Each energy is a single point on 42 k-points, at a smearing of 0.15 eV, with a search for lower electronic states, extrapolated to no smearing. In those the program solves a few k-points and interpolates to the rest, which isn't its default, and the search's trials take a coarser mesh. The other cells' meshes are about as dense. The other methods are such single points on r²SCAN's lowest structures, scaled to their own volume of Cu: PBEsol (480 eV, lengths × 0.9964) and RPBE (480 eV, lengths × 1.0269). Neighbours are an element's atoms up to 1.25 times as far as its nearest. A segregation energy is a form's energy less that of the guest's lowest form in the perfect crystal, so a negative one means that the interface binds it. Whether the guest would dissolve or precipitate isn't tested.", "known_errors": "In our tests on 6 cases at interfaces, twice the area moved the lowest segregation energy by 0.04 eV on average (8% of the mean size, and at most 0.11 eV), and the change in the work of separation by 0.07 eV on average (8% of the mean size, and at most 0.18 eV). Harder searches on other potentials found a form over 0.05 eV lower, in the bulk or at the interface, in none of 20 random cases, and on the faces in 4 of 20. None of those tests had a compound wire or SiO2. ", "lab_check": "Too few measurements could be compared to pass or fail our segregation energies at interfaces. Against the only one, a loosely measured enthalpy at Al's interface with Al₂O₃, r²SCAN bound the guest too weakly, by 57% of the measured size.", "clean_interface": {"method": "r²SCAN", "surface_cells_of_wire_and_partner": [9, 1], "angle_between_their_shortest_lattice_vectors_deg": 0.0, "wire_strain_percent": 0, "partner_principal_strains_percent": [-0.3, -0.3], "wire_thickness_A": 14.0, "partner_thickness_A": 11.8, "wire_atoms_in_a_full_layer": 9, "wire_atoms_added_at_the_interface": -3, "wires_outer_layers": [{"atoms": 6, "spacing_from_the_partners_first_layer_A": 1.36}], "pairs_across_the_interface": {"Cu-N": {"shortest_A": 2.0, "within_2.44_A": {"pairs_per_nm2": 12.0, "mean_A": 2.01}}, "Cu-Si": {"shortest_A": 2.43, "within_2.92_A": {"pairs_per_nm2": 12.0, "mean_A": 2.51}}}, "work_of_separation_J_m2": 2.74, "parted_face": "The faces keep the interface's own arrangement or number of atoms, so they aren't both perfect.", "work_of_adhesion_against_a_perfect_face_J_m2": 2.17, "work_of_parting_one_layer_within_the_wire_J_m2": 2.68, "found_by": "learned potentials' searches over translations and the number of the wire's atoms, with the lowest forms relaxed in r²SCAN. The orientation and termination were chosen, and the interface was kept sharp."}, "in_the_perfect_crystal": [{"form": "in place of Cu", "r²SCAN": {"site_without_the_guest": {"neighbours": "12 Cu at a mean 2.53 Å", "Voronoi_volume_A3": 11.4}, "guest_to_neighbours_A": {"Cu": [2.55, 2.55, 2.56, 2.56, 2.56, 2.56, 2.56, 2.56, 2.56, 2.56, 2.56, 2.56]}, "guest_Voronoi_volume_A3": 11.8, "largest_move_of_the_host_A": 0.03, "guest_Bader_charge_e": -0.25, "guest_Hirshfeld_moment_muB": 0.0}, "PBEsol": {"guest_Hirshfeld_moment_muB": 0.0}, "RPBE": {"guest_Hirshfeld_moment_muB": 0.0}}], "at_the_interface": [{"form": "in place of Cu, 0.7 Å from the plane", "such_places_per_nm2": 6.02, "r²SCAN": {"site_without_the_guest": {"neighbours": "1 N at a mean 2.00 Å, 7 Cu at a mean 2.52 Å and 2 Si at a mean 2.69 Å", "Voronoi_volume_A3": 12.2}, "guest_to_neighbours_A": {"N": [2.05], "Si": [2.43, 2.87], "Cu": [2.47, 2.52, 2.54, 2.55, 2.56, 2.59, 2.61]}, "guest_Voronoi_volume_A3": 12.6, "largest_move_of_the_host_A": 0.11, "guest_Bader_charge_e": -0.13, "guest_Hirshfeld_moment_muB": 0.0, "segregation_energy_eV": -0.43}, "PBEsol": {"guest_Hirshfeld_moment_muB": 0.0}, "RPBE": {"guest_Hirshfeld_moment_muB": 0.0}}, {"form": "in place of Cu, 2.7 Å from the plane", "such_places_per_nm2": 6.02, "r²SCAN": {"site_without_the_guest": {"neighbours": "11 Cu at a mean 2.53 Å", "Voronoi_volume_A3": 12.3}, "guest_to_neighbours_A": {"Cu": [2.43, 2.51, 2.51, 2.55, 2.56, 2.59, 2.59, 2.6, 2.61, 2.61, 2.61]}, "guest_Voronoi_volume_A3": 12.7, "largest_move_of_the_host_A": 0.12, "guest_Bader_charge_e": -0.23, "guest_Hirshfeld_moment_muB": 0.0, "segregation_energy_eV": -0.11}}, {"form": "in place of Cu, 2.7 Å from the plane (the tightest site)", "such_places_per_nm2": 6.02, "r²SCAN": {"site_without_the_guest": {"neighbours": "12 Cu at a mean 2.53 Å", "Voronoi_volume_A3": 11.4}, "guest_to_neighbours_A": {"Cu": [2.51, 2.52, 2.53, 2.53, 2.53, 2.54, 2.55, 2.56, 2.56, 2.58, 2.58, 2.59]}, "guest_Voronoi_volume_A3": 11.7, "largest_move_of_the_host_A": 0.09, "guest_Bader_charge_e": -0.29, "guest_Hirshfeld_moment_muB": 0.0, "segregation_energy_eV": -0.01}}, {"form": "in place of Cu, 0.7 Å from the plane", "such_places_per_nm2": 6.02, "r²SCAN": {"site_without_the_guest": {"neighbours": "1 N at a mean 2.01 Å, 7 Cu at a mean 2.57 Å and 3 Si at a mean 2.94 Å", "Voronoi_volume_A3": 12.8}, "guest_to_neighbours_A": {"N": [2.13], "Si": [2.44], "Cu": [2.45, 2.51, 2.55, 2.61, 2.62, 2.66, 2.77]}, "guest_Voronoi_volume_A3": 13.0, "largest_move_of_the_host_A": 0.28, "guest_Bader_charge_e": -0.03, "guest_Hirshfeld_moment_muB": 0.71, "segregation_energy_eV": 0.08}}, {"form": "in place of Cu, 2.8 Å from the plane (the roomiest site)", "such_places_per_nm2": 6.02, "r²SCAN": {"site_without_the_guest": {"neighbours": "10 Cu at a mean 2.51 Å", "Voronoi_volume_A3": 13.0}, "guest_to_neighbours_A": {"Cu": [2.51, 2.51, 2.52, 2.54, 2.55, 2.56, 2.57, 2.6, 2.6, 2.6]}, "guest_Voronoi_volume_A3": 13.6, "largest_move_of_the_host_A": 0.1, "guest_Bader_charge_e": -0.16, "guest_Hirshfeld_moment_muB": 1.0, "segregation_energy_eV": 0.37}}, {"form": "interstitial, 1.1 Å from the plane", "such_places_per_nm2": 2.01, "r²SCAN": {"nearest_site_of_the_clean_cell_A": 1.61, "guest_to_neighbours_A": {"N": [2.08], "Cu": [2.44, 2.44, 2.45, 2.72, 2.72, 2.72], "Si": [2.52, 2.52, 2.53]}, "guest_Voronoi_volume_A3": 13.1, "largest_move_of_the_host_A": 0.47, "guest_Bader_charge_e": -0.16, "guest_Hirshfeld_moment_muB": 0.0, "segregation_energy_eV": 0.56}}], "lowest_form": {"segregation_energy_eV": {"r²SCAN": -0.43, "PBEsol": -0.41, "RPBE": -0.4}, "agreement": "The methods agree on the sign. In r²SCAN, PBEsol and RPBE the interface binds the guest. They span 0.03 eV, or 7% of the largest."}, "cohesion": {"method": "The cell is parted between its two materials by 13 Å of vacuum, with a dipole correction, and relaxed. The change in the work of separation is the guest's energy on the faces less that in its lowest form at the interface (Rice and Wang's measure), so a positive one strengthens it and a negative one embrittles it. This is ideal brittle parting, with no plasticity, and it matters only as far as the guest gathers there. r²SCAN relaxed 7 of the potential's forms on the faces. Some places that would also draw an added Cu atom out of the perfect crystal aren't counted for an added guest. The two materials stay joined at the cell's second interface.", "lab_check": "This sort missed its lab check, of the sign of a guest's effect on adhesion. With the guest in the lowest form that counted on either face, r²SCAN (in some cases r²SCAN+rVV10) had the right sign in 12 of 13 cases where it lowers a measured adhesion, and in 6 of 11 where it raises one (3 of 11 before we found values on oxides' faces unsound, and stopped counting them). With the guest kept on the wire's face those were 9 of 13 and 9 of 11. Most of the measurements are loose, and a bare face can be far more reactive than a real one.", "doubts": ["Some of these results are doubtful; see the notes after them."], "with_the_guest_on_the_face_of_the_wire": {"form": "in place of Cu, 2.0 Å beneath the outermost plane of the face of Cu", "r²SCAN": {"site_without_the_guest": {"neighbours": "12 Cu at a mean 2.51 Å", "Voronoi_volume_A3": 11.2}, "guest_to_neighbours_A": {"Cu": [2.49, 2.49, 2.49, 2.54, 2.54, 2.56, 2.56, 2.56, 2.56, 2.57, 2.57, 2.58]}, "guest_Voronoi_volume_A3": 11.6, "largest_move_of_the_host_A": 0.07, "guest_Bader_charge_e": -0.25, "guest_Hirshfeld_moment_muB": 0.0, "change_in_work_function_eV": 0.0, "segregation_energy_eV": 0.1}, "PBEsol": {"guest_Hirshfeld_moment_muB": 0.0}, "RPBE": {"guest_Hirshfeld_moment_muB": 0.0}, "change_in_work_of_separation_eV_per_guest": {"r²SCAN": 0.53, "PBEsol": 0.51, "RPBE": 0.48}, "at_this_coverage": {"r²SCAN": {"J_m2": 0.17, "percent_of_the_clean_work": 6.2}}, "agreement": "The methods agree on the sign. In r²SCAN, PBEsol and RPBE it raises the work of separation of the interface. They span 0.05 eV, or 9% of the largest."}, "with_the_guest_on_the_face_of_the_other_material": {"form": "added, 0.3 Å beyond the outermost plane of the face of Si3N4", "r²SCAN": {"guest_to_neighbours_A": {"N": [2.05, 2.23, 2.49], "Si": [2.42, 2.49]}, "largest_move_of_the_host_A": 0.38, "guest_Bader_charge_e": 0.6, "guest_Hirshfeld_moment_muB": 2.03, "change_in_work_function_eV": -0.54}, "PBEsol": {"guest_Hirshfeld_moment_muB": 1.73}, "RPBE": {"guest_Hirshfeld_moment_muB": 1.9}, "at_this_coverage": {"r²SCAN": {"J_m2": 0.23, "percent_of_the_clean_work": 8.5}}}, "notes_on_the_results": {"doubts": ["The clean Cu parts more easily within itself, so this isn't where the joint would break, and its own atoms may also gain by staying on the other face.", "So its faces are metastable, and the value of a guest that disturbs them is unsure by up to about 0.7 eV.", "The bare Si3N4 is rough and soft. "]}}, "structure": {"about": "The lowest form at the interface, relaxed in r²SCAN, in Å, from the guest outwards. The interface is normal to z.", "cell": [[7.585, 0.0, 0.0], [-3.792, 6.569, 0.0], [0.0, 0.0, 25.863]], "atoms": "Ru 0.00 0.00 0.00; N -0.10 1.41 1.48; Si -1.08 -1.71 1.34; Cu -1.22 0.78 -2.00; Cu 2.51 0.24 0.02; Cu 0.06 -1.48 -2.06; Cu -2.55 0.04 0.04; Cu 1.46 -2.11 0.02; Cu 1.33 0.79 -2.08; Cu -1.12 2.35 0.04; Si 1.55 1.98 1.38; Si -0.94 0.83 2.89; N 0.23 -2.87 1.42; N -1.10 -0.88 2.90; Cu -2.43 -1.41 -2.02; Cu 2.61 -1.40 -1.99; Cu 0.07 2.99 -2.05; N 2.30 1.48 2.88; N 3.71 -0.54 1.41; N -2.52 1.50 2.79; Cu -1.19 -0.68 -4.09; Cu -3.73 0.81 -2.03; Cu -2.45 2.96 -2.03; Cu 1.33 -0.69 -4.09; Cu 0.05 1.51 -4.10; Si 3.48 -2.26 1.38; Cu -3.80 2.33 0.00; N -0.10 1.28 4.34; N 2.68 -2.67 2.89; Si -1.11 -1.85 4.33; Si -3.90 0.45 2.85; Si 1.49 1.97 4.33; Cu -2.46 1.51 -4.10; Cu 0.07 -2.89 -4.12; Si -2.71 3.22 2.85; Cu 2.60 1.50 -4.12; N 0.29 -2.87 4.33; Cu 2.59 -2.87 -4.09; Cu 3.85 -0.68 -4.07; N 3.68 -0.47 4.32; Si -0.91 0.81 5.79; N -1.09 -0.91 5.79; Si 3.50 -2.19 4.33; N 5.13 -2.85 1.23; Cu 0.06 0.04 -6.15; Cu -5.01 2.95 -2.08; N 2.30 1.48 5.78; N -2.50 1.50 5.77; Cu -1.21 -2.14 -6.15; Cu -2.46 0.04 -6.16; Cu 1.33 -2.15 -6.15; Cu 2.59 0.04 -6.15; Cu -1.20 2.24 -6.17; Cu 1.32 2.24 -6.16; N 2.68 -2.65 5.79; Si -3.89 0.47 5.78; Si -2.69 3.21 5.78; Cu 5.12 -2.87 -4.08; N 5.09 -2.88 4.29; N -0.08 1.26 7.24; Cu -3.73 2.23 -6.18; Si -1.11 -1.85 7.25; Cu 3.86 -2.15 -6.15; Si 1.50 1.97 7.25; N 0.30 -2.87 7.24; N 3.68 -0.47 7.23; Cu 0.05 -1.42 -8.20; Cu -1.20 0.77 -8.21; Si 3.51 -2.20 7.24; Cu 1.32 0.78 -8.20; Cu 2.59 -1.43 -8.20; Cu -2.47 -1.44 -8.24; Cu 0.07 2.97 -8.25; Si -0.91 0.81 8.69; N -1.09 -0.91 8.70; Cu -3.74 0.76 -8.22; Cu -2.48 2.97 -8.22; N 2.31 1.49 8.70; N -2.49 1.50 8.71; N 5.09 -2.88 7.25; N 2.69 -2.65 8.70; Si -3.88 0.47 8.68; Si -2.68 3.21 8.68; Cu -5.02 2.97 -8.24; N -0.07 1.28 10.13; Cu 1.31 -0.69 -10.22; Cu -1.22 -0.70 -10.27; Cu 0.09 1.52 -10.26; Si -1.11 -1.85 10.18; Si 1.51 1.97 10.18; N 0.29 -2.87 10.13; Cu -2.48 1.50 -10.24; Cu 0.01 -2.85 -10.26; Cu 2.58 1.51 -10.27; N 3.70 -0.49 10.13; Cu 3.84 -0.74 -10.26; Cu 2.59 -2.88 -10.28; Si 3.51 -2.21 10.18; Si -0.87 0.79 11.57; N -1.09 -0.90 11.61; N 5.10 -2.88 10.21; N -2.49 1.50 11.57; N 2.32 1.48 11.61; Cu 5.11 -2.88 -10.55; N 2.68 -2.66 11.61; Si -3.91 0.45 11.57; Cu 0.09 0.07 -12.24; Si -2.68 3.25 11.57; Cu 1.25 -2.13 -12.24; Cu -1.12 2.17 -12.26; Cu 2.58 -0.02 -12.24; Cu -2.59 -0.02 -12.26; Cu -1.19 -2.06 -12.61; Cu 1.37 2.16 -12.61; Cu -3.75 2.34 -12.26; Cu 3.74 -2.17 -12.61"}, "run_times": ["relaxations with the learned potential PET-MAD, which propose the guest's sites, 3 runs (108 to 116 atoms): 160 to 247 s each on 16 vCPUs (AMD EPYC).", "r²SCAN relaxation, 14 runs (108 to 117 atoms): 95 to 1,116 s each on 8 vCPUs (AMD EPYC, Intel Xeon).", "r²SCAN relaxation, in which at least one calculation stopped for want of memory, 2 runs: 716 to 1,716 s each on 8 vCPUs (Intel Xeon).", "r²SCAN relaxation, 2 runs (109 to 116 atoms): 289 to 325 s each on 16 vCPUs (AMD EPYC).", "r²SCAN single point, with a search for lower electronic states, in the DFT code, 13 runs (108 to 117 atoms): 24 to 62 s each on one H200.", "r²SCAN single point, with a search for lower electronic states, in the DFT code (108 atoms): 1,008 s on 16 vCPUs (AMD EPYC).", "PBEsol stresses of the perfect crystal, for its lattice, in the DFT code (1 atoms): 4 s on 16 vCPUs (AMD EPYC).", "PBEsol single point, with a search for lower electronic states, in the DFT code, 7 runs (108 to 117 atoms): 20 to 37 s each on one H200.", "RPBE stresses of the perfect crystal, for its lattice, in the DFT code (1 atoms): 5 s on 16 vCPUs (AMD EPYC).", "RPBE single point, with a search for lower electronic states, in the DFT code, 7 runs (108 to 117 atoms): 20 to 31 s each on one H200.", "RPBE single point, with a search for lower electronic states, in the DFT code (108 atoms): 30 s on one H100.", "r²SCAN relaxation, 7 runs (116 to 117 atoms): 20 to 37 s each on one H200.", "PBEsol single point, with a search for lower electronic states, in the DFT code (116 atoms): 34 s on one H100."]}